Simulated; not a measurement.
{"material": "amorphous Mg₀.₆Ga₀.₄O₁.₂ on monolayer WSe₂", "family": "amorphous insulators on monolayer channels", "design": {"channel": "WSe2", "host": "Mg", "guest": "Ga", "share": 0.4, "nitrogen": 0}, "what": "one periodic stack of amorphous Mg₀.₆Ga₀.₄O₁.₂ and monolayer WSe₂, with two interfaces", "formula": "Ga28Mg42W12H8O88Se24", "method": "A stack is periodic, with one perfect trigonal prismatic sheet of 12 formula units between the two faces of a film of the insulator. The film was melted and quenched alone by the learned potential PET-MAD, with every mass set to 25 u, and four hydrogens on each face, which extra anions balance (two H₂O in an oxide). Restraints kept it within 21 Å, the anions apart, and each hydrogen on an anion near its face. That potential, with D3's dispersion, laid the sheet on the film and set the stack's height. Then r²SCAN+rVV10 relaxed its atoms for up to about eight steps at Γ, and r²SCAN at one other k-point lined up the sheet and the film's middle by the potentials at their atoms. The insulator's edges are medians over 6 cells of the glass alone, which PET-MAD quenched and r²SCAN relaxed. They are from PBE0 with 1/ε∞ of exact exchange, in one snapshot of PET-MAD's zero-point and 300 K vibrations. The sheet is cut from the 2H crystal, as r²SCAN+rVV10 relaxes that. Its edges are the free sheet's in HSE06, each moved as spin–orbit coupling moves r²SCAN's. The code is our DFT code, but for the crystal, the spin–orbit shifts and the glass's ε∞, which are VASP's.", "check_against_measurements": {"summary": "This method failed its check, against 20 barriers for holes by photoemission on MoS₂ and WS₂ of one or more layers. A change of insulator was 1.31 eV off (root mean square), where 0.5 was allowed and predicting no change gives 1.28. The values were 1.0 eV off, and the worst, one each of TiO₂ and ZnO, 2.5 eV. Three changes of channel on silica were 0.95 eV off, against 0.57. Six conduction edges by internal photoemission were from 0.4 eV too low to 1.4 eV too high. These figures are from before hydrogen was tethered to the anions in the melt. The channel's gap, which the barrier for electrons subtracts, is unchecked, as are the density, the permittivity and the bonds.", "properties": {}}, "caveats": ["The barriers rest on the dipoles of the film's faces, which the potential and the assumed amount of hydrogen set, and the standard errors leave that out. The potential feels no long-range field, and nothing keeps a film unpolarised. So a stack's barriers are for the film's middle, between faces whose own can differ by 2 eV. An insulator that is grown on a sheet may meet it quite differently, and its screening of the sheet's gap isn't included.", "A stack has a gap if r²SCAN gives it over 0.3 eV at its one k-point. The others are averaged in, and the mean is unsound if they are the majority.", "By our own rule, a cell is partly crystallised if its cations' strongest Bragg peak is over half a perfect crystal's. Glassy ones have 0.15 to 0.4 of it, and some lie between.", "The hybrid's gaps of these glasses can miss those of real films by about 2 eV either way. Silica's is 9.9 eV against a measured 8.9 (Afanas'ev and Stesmans, 2000).", "The quick quench leaves defects in some films, such as molecules of water, or silicon with under four anions."], "this_stack": {"electron_barrier_ev": 1.107, "hole_barrier_ev": 2.444, "r2scan_gap_at_one_k_point_ev": 2.259}, "mean_of_all_stacks": {"electron_barrier_ev": 1.12, "hole_barrier_ev": 2.432, "percent_with_a_gap": 100.0}, "partly_crystallised": false, "strongest_bragg_peak_of_the_cations": 0.269, "closest_pair_across_without_hydrogen": {"atoms": "Se–O", "angstrom": 3.13}, "hydrogens_on_no_anion": 0, "oxygens_with_two_or_more_hydrogens": 0, "quench_ps": 16.2, "structure_from_learned_potential": {"lattice_angstrom": [[11.424, 0.0, 0.0], [-5.712, 9.894, 0.0], [0.0, 0.0, 25.992]], "sites_fractional": [["W", 0.1786, 0.6866, 0.0686], ["Se", 0.8448, 0.3521, 0.0041], ["Se", 0.8459, 0.352, 0.1315], ["W", 0.3457, 0.0193, 0.0694], ["Se", 0.0114, 0.6864, 0.0048], ["Se", 0.01, 0.6847, 0.1321], ["W", 0.1779, 0.1868, 0.0692], ["Se", 0.845, 0.8526, 0.0047], ["Se", 0.8442, 0.8534, 0.1332], ["W", 0.3452, 0.5197, 0.069], ["Se", 0.012, 0.1849, 0.0043], ["Se", 0.0106, 0.1866, 0.1324], ["W", 0.5118, 0.8529, 0.0689], ["Se", 0.1796, 0.5203, 0.0045], ["Se", 0.1775, 0.5196, 0.1321], ["W", 0.511, 0.3538, 0.0692], ["Se", 0.1777, 0.018, 0.0067], ["Se", 0.1785, 0.0203, 0.133], ["W", 0.6781, 0.687, 0.0688], ["Se", 0.3443, 0.3525, 0.005], ["Se", 0.3442, 0.3529, 0.1334], ["W", 0.8447, 0.019, 0.0686], ["Se", 0.5112, 0.6861, 0.0048], ["Se", 0.5116, 0.6865, 0.133], ["W", 0.6787, 0.1857, 0.0683], ["Se", 0.3452, 0.8531, 0.0051], ["Se", 0.345, 0.8526, 0.133], ["W", 0.844, 0.5187, 0.0681], ["Se", 0.5106, 0.1875, 0.0057], ["Se", 0.5135, 0.1871, 0.1324], ["W", 0.0097, 0.8521, 0.0694], ["Se", 0.6771, 0.5193, 0.0046], ["Se", 0.6784, 0.5203, 0.1322], ["W", 0.0123, 0.3525, 0.0678], ["Se", 0.6781, 0.0187, 0.0046], ["Se", 0.6785, 0.0198, 0.1328], ["Mg", 0.739, 0.8272, 0.702], ["Mg", 0.3993, 0.1632, 0.883], ["Mg", 0.0091, 0.9657, 0.4936], ["Ga", 0.4135, 0.1533, 0.6675], ["Mg", 0.1641, 0.9575, 0.3962], ["O", 0.1277, 0.727, 0.5662], ["O", 0.8285, 0.0878, 0.753], ["Ga", 0.8791, 0.2496, 0.7962], ["Ga", 0.0218, 0.2296, 0.27], ["O", 0.1422, 0.3737, 0.503], ["Mg", 0.5459, 0.6416, 0.6241], ["O", 0.4198, 0.8626, 0.5775], ["Mg", 0.8037, 0.3228, 0.2916], ["Ga", 0.3559, 0.5605, 0.4061], ["Ga", 0.049, 0.8216, 0.5887], ["Mg", 0.9497, 0.5361, 0.5668], ["Mg", 0.3288, 0.9553, 0.766], ["O", 0.4935, 0.93, 0.7708], ["O", 0.9515, 0.4823, 0.4954], ["O", 0.675, 0.7775, 0.7749], ["O", 0.7528, 0.6313, 0.4862], ["Mg", 0.7673, 0.3885, 0.7012], ["Mg", 0.4734, 0.1054, 0.3379], ["Ga", 0.4808, 0.0394, 0.5492], ["O", 0.3206, 0.2453, 0.5021], ["Mg", 0.4412, 0.8959, 0.441], ["Ga", 0.0778, 0.3284, 0.5713], ["Mg", 0.0456, 0.6137, 0.3682], ["O", 0.2106, 0.1219, 0.8915], ["O", 0.6772, 0.7754, 0.5735], ["O", 0.2094, 0.2741, 0.8033], ["Ga", 0.2595, 0.3257, 0.6602], ["Mg", 0.5897, 0.3318, 0.5788], ["O", 0.4728, 0.5452, 0.3574], ["Mg", 0.8429, 0.9702, 0.5932], ["O", 0.9078, 0.6564, 0.8189], ["O", 0.8686, 0.303, 0.6783], ["Mg", 0.3716, 0.4801, 0.2873], ["O", 0.0587, 0.8436, 0.4569], ["Ga", 0.9838, 0.0829, 0.3792], ["Ga", 0.7341, 0.1372, 0.4002], ["O", 0.4166, 0.746, 0.3961], ["O", 0.575, 0.2412, 0.5049], ["Mg", 0.0141, 0.5949, 0.7739], ["O", 0.552, 0.7825, 0.6748], ["O", 0.1612, 0.6986, 0.2421], ["Mg", 0.0539, 0.4703, 0.6715], ["O", 0.7177, 0.7236, 0.3972], ["O", 0.6337, 0.9105, 0.8456], ["Ga", 0.9923, 0.9339, 0.2815], ["Mg", 0.6542, 0.0744, 0.7321], ["O", 0.5908, 0.3241, 0.6587], ["O", 0.42, 0.4834, 0.6762], ["O", 0.244, 0.1544, 0.6556], ["O", 0.4027, 0.1218, 0.8096], ["O", 0.8738, 0.6657, 0.591], ["Mg", 0.484, 0.9033, 0.6501], ["Mg", 0.4994, 0.7467, 0.5262], ["O", 0.3648, 0.6197, 0.7749], ["O", 0.5702, 0.5487, 0.2614], ["O", 0.7992, 0.023, 0.377], ["O", 0.5954, 0.8867, 0.4722], ["Ga", 0.2623, 0.6722, 0.5861], ["Mg", 0.4022, 0.3344, 0.3698], ["Mg", 0.5729, 0.0435, 0.8355], ["Ga", 0.7691, 0.2095, 0.6155], ["O", 0.2717, 0.3713, 0.408], ["O", 0.5598, 0.489, 0.5715], ["O", 0.4825, 0.053, 0.8966], ["O", 0.0286, 0.9637, 0.3522], ["O", 0.2488, 0.6693, 0.6628], ["O", 0.864, 0.5729, 0.3841], ["O", 0.1618, 0.8033, 0.3577], ["Mg", 0.5496, 0.3531, 0.2674], ["Ga", 0.8812, 0.6829, 0.6753], ["O", 0.8383, 0.172, 0.2707], ["O", 0.8128, 0.8439, 0.2786], ["Mg", 0.2538, 0.1411, 0.257], ["O", 0.9433, 0.5656, 0.697], ["Ga", 0.2903, 0.1847, 0.7775], ["O", 0.0037, 0.4774, 0.3105], ["O", 0.4617, 0.5784, 0.4718], ["O", 0.0972, 0.9791, 0.5585], ["O", 0.3625, 0.3065, 0.2956], ["O", 0.1443, 0.5274, 0.4066], ["Ga", 0.1208, 0.5229, 0.4771], ["O", 0.3987, 0.9207, 0.3006], ["Mg", 0.8784, 0.7156, 0.4275], ["O", 0.642, 0.0798, 0.6587], ["Ga", 0.7181, 0.4063, 0.3817], ["O", 0.9464, 0.9448, 0.83], ["O", 0.0189, 0.4237, 0.7825], ["O", 0.7789, 0.3584, 0.5799], ["Mg", 0.1988, 0.4266, 0.7756], ["Mg", 0.2565, 0.151, 0.5749], ["Mg", 0.1915, 0.8153, 0.4984], ["O", 0.3177, 0.6209, 0.2954], ["O", 0.5717, 0.4012, 0.4185], ["Mg", 0.9338, 0.1696, 0.6858], ["O", 0.0496, 0.2369, 0.3419], ["Mg", 0.7549, 0.657, 0.779], ["O", 0.8202, 0.3098, 0.3748], ["O", 0.7297, 0.3937, 0.2397], ["Ga", 0.1486, 0.5368, 0.2677], ["Ga", 0.5187, 0.7841, 0.7928], ["Ga", 0.7428, 0.0303, 0.5029], ["O", 0.1458, 0.9339, 0.2586], ["O", 0.9067, 0.1589, 0.8482], ["O", 0.5538, 0.0421, 0.3916], ["O", 0.0642, 0.1034, 0.249], ["O", 0.9238, 0.1866, 0.5992], ["Ga", 0.5606, 0.4492, 0.6975], ["O", 0.6175, 0.2996, 0.3281], ["O", 0.4301, 0.2735, 0.7305], ["Ga", 0.6063, 0.5736, 0.4393], ["O", 0.667, 0.0891, 0.5543], ["O", 0.8095, 0.1844, 0.4641], ["O", 0.2672, 0.6888, 0.4958], ["Ga", 0.2164, 0.8449, 0.2911], ["O", 0.3518, 0.1342, 0.3969], ["Mg", 0.0706, 0.1367, 0.8497], ["Mg", 0.3846, 0.4545, 0.539], ["O", 0.4314, 0.1475, 0.2556], ["O", 0.6974, 0.2184, 0.7879], ["Mg", 0.758, 0.982, 0.2945], ["O", 0.0874, 0.4859, 0.5942], ["O", 0.3658, 0.9786, 0.688], ["O", 0.424, 0.1383, 0.5913], ["O", 0.159, 0.7793, 0.7655], ["Mg", 0.6565, 0.6895, 0.32], ["Ga", 0.7207, 0.6457, 0.5535], ["Mg", 0.6369, 0.8418, 0.3995], ["O", 0.5424, 0.3467, 0.8637], ["O", 0.3694, 0.9887, 0.4877], ["Mg", 0.1913, 0.7919, 0.6906], ["Mg", 0.0158, 0.3691, 0.3694], ["Ga", 0.1955, 0.2699, 0.4633], ["Mg", 0.0654, 0.988, 0.6905], ["Ga", 0.4281, 0.1837, 0.4631], ["O", 0.1686, 0.0193, 0.7536], ["O", 0.2302, 0.3157, 0.5886], ["O", 0.5993, 0.8296, 0.3203], ["O", 0.6817, 0.4699, 0.752], ["Mg", 0.382, 0.6354, 0.7004], ["O", 0.0626, 0.832, 0.6577], ["Ga", 0.8041, 0.97, 0.8165], ["O", 0.1594, 0.3918, 0.2452], ["O", 0.6935, 0.6287, 0.6708], ["O", 0.3849, 0.6076, 0.5774], ["O", 0.87, 0.9912, 0.5201], ["O", 0.8953, 0.7898, 0.7321], ["Mg", 0.0307, 0.8575, 0.7895], ["Mg", 0.7741, 0.3074, 0.5051], ["O", 0.0703, 0.1032, 0.441], ["Mg", 0.5755, 0.3023, 0.7938], ["Ga", 0.4257, 0.7853, 0.3254], ["O", 0.1327, 0.3462, 0.6968], ["O", 0.9002, 0.9845, 0.6646], ["H", 0.7734, 0.4391, 0.2086], ["H", 0.4504, 0.0881, 0.2358], ["H", 0.6173, 0.5976, 0.2309], ["H", 0.0899, 0.6928, 0.2202], ["H", 0.9047, 0.6452, 0.8555], ["H", 0.5837, 0.4254, 0.885], ["H", 0.1644, 0.0507, 0.9163], ["H", 0.5049, 0.0228, 0.9275]]}, "structure_after_r2scan": {"lattice_angstrom": [[11.424, 0.0, 0.0], [-5.712, 9.894, 0.0], [0.0, 0.0, 25.992]], "sites_fractional": [["W", 0.2252, 0.7365, 0.073], ["Se", 0.892, 0.4029, 0.0076], ["Se", 0.8943, 0.4037, 0.1365], ["W", 0.3935, 0.0707, 0.0736], ["Se", 0.059, 0.7378, 0.0084], ["Se", 0.0563, 0.7365, 0.1356], ["W", 0.2252, 0.2379, 0.0727], ["Se", 0.8925, 0.9042, 0.0077], ["Se", 0.8917, 0.9046, 0.1372], ["W", 0.3927, 0.5708, 0.0728], ["Se", 0.0591, 0.2363, 0.0076], ["Se", 0.0575, 0.2369, 0.1362], ["W", 0.5593, 0.9038, 0.0733], ["Se", 0.2268, 0.5714, 0.0082], ["Se", 0.225, 0.5695, 0.1366], ["W", 0.5582, 0.4035, 0.0728], ["Se", 0.2271, 0.0707, 0.0098], ["Se", 0.2258, 0.0717, 0.1371], ["W", 0.7262, 0.7384, 0.0724], ["Se", 0.392, 0.4039, 0.0084], ["Se", 0.3915, 0.4036, 0.1374], ["W", 0.8919, 0.0701, 0.0722], ["Se", 0.5589, 0.7379, 0.0085], ["Se", 0.5597, 0.7371, 0.1374], ["W", 0.7263, 0.2374, 0.0726], ["Se", 0.3922, 0.903, 0.0098], ["Se", 0.3917, 0.9029, 0.1379], ["W", 0.8915, 0.569, 0.0719], ["Se", 0.5588, 0.2374, 0.0087], ["Se", 0.5607, 0.238, 0.137], ["W", 0.0577, 0.9045, 0.0729], ["Se", 0.7245, 0.5701, 0.0081], ["Se", 0.726, 0.5714, 0.1361], ["W", 0.0594, 0.4035, 0.0718], ["Se", 0.7245, 0.0698, 0.0082], ["Se", 0.7265, 0.0711, 0.1373], ["Mg", 0.7273, 0.8162, 0.702], ["Mg", 0.3808, 0.1521, 0.8811], ["Mg", 0.9996, 0.9529, 0.4923], ["Ga", 0.4022, 0.1396, 0.6661], ["Mg", 0.1564, 0.9473, 0.3953], ["O", 0.1143, 0.7154, 0.5656], ["O", 0.812, 0.0727, 0.7522], ["Ga", 0.8632, 0.2339, 0.7955], ["Ga", 0.017, 0.2224, 0.2685], ["O", 0.1237, 0.3541, 0.5014], ["Mg", 0.5345, 0.6291, 0.6242], ["O", 0.4102, 0.8499, 0.5755], ["Mg", 0.8002, 0.3166, 0.2907], ["Ga", 0.3485, 0.552, 0.4065], ["Ga", 0.0363, 0.8098, 0.588], ["Mg", 0.9372, 0.5245, 0.5657], ["Mg", 0.3139, 0.9412, 0.7651], ["O", 0.4782, 0.9164, 0.7714], ["O", 0.9371, 0.4703, 0.4939], ["O", 0.6607, 0.765, 0.7749], ["O", 0.7431, 0.6191, 0.4861], ["Mg", 0.7551, 0.3761, 0.6994], ["Mg", 0.4687, 0.0979, 0.3377], ["Ga", 0.4701, 0.0262, 0.548], ["O", 0.3102, 0.2323, 0.5012], ["Mg", 0.439, 0.8933, 0.439], ["Ga", 0.0644, 0.3132, 0.5702], ["Mg", 0.0392, 0.6056, 0.3673], ["O", 0.1898, 0.1026, 0.8913], ["O", 0.6664, 0.7637, 0.5731], ["O", 0.194, 0.2593, 0.8024], ["Ga", 0.2476, 0.3137, 0.659], ["Mg", 0.5783, 0.319, 0.5776], ["O", 0.4645, 0.5366, 0.3571], ["Mg", 0.8328, 0.9574, 0.5921], ["O", 0.8929, 0.6416, 0.818], ["O", 0.857, 0.2912, 0.6769], ["Mg", 0.3691, 0.4742, 0.2864], ["O", 0.0506, 0.8309, 0.4558], ["Ga", 0.9804, 0.0741, 0.3772], ["Ga", 0.7321, 0.13, 0.399], ["O", 0.4075, 0.7378, 0.396], ["O", 0.5646, 0.2286, 0.5035], ["Mg", 0.9991, 0.5802, 0.7729], ["O", 0.5394, 0.7708, 0.6748], ["O", 0.1561, 0.6914, 0.2421], ["Mg", 0.0426, 0.4587, 0.6692], ["O", 0.7105, 0.7143, 0.3972], ["O", 0.6166, 0.895, 0.8463], ["Ga", 0.987, 0.926, 0.2789], ["Mg", 0.637, 0.0588, 0.7317], ["O", 0.5779, 0.3114, 0.6573], ["O", 0.4075, 0.4706, 0.6756], ["O", 0.2335, 0.1428, 0.6545], ["O", 0.3861, 0.1075, 0.8088], ["O", 0.8609, 0.6539, 0.5907], ["Mg", 0.4715, 0.8899, 0.6482], ["Mg", 0.4951, 0.7392, 0.5273], ["O", 0.3508, 0.6058, 0.7741], ["O", 0.5685, 0.5411, 0.2616], ["O", 0.7958, 0.0148, 0.3759], ["O", 0.5874, 0.8774, 0.4714], ["Ga", 0.2496, 0.6567, 0.5821], ["Mg", 0.3939, 0.3259, 0.3691], ["Mg", 0.5588, 0.0312, 0.8365], ["Ga", 0.757, 0.1971, 0.6145], ["O", 0.2632, 0.3618, 0.4079], ["O", 0.5483, 0.4761, 0.5706], ["O", 0.4748, 0.0541, 0.8977], ["O", 0.026, 0.9567, 0.3492], ["O", 0.2344, 0.6545, 0.6608], ["O", 0.8565, 0.5647, 0.3818], ["O", 0.157, 0.7951, 0.3565], ["Mg", 0.5457, 0.3452, 0.2667], ["Ga", 0.8681, 0.6705, 0.6744], ["O", 0.8331, 0.1641, 0.27], ["O", 0.8071, 0.8351, 0.2767], ["Mg", 0.2486, 0.1335, 0.2557], ["O", 0.9304, 0.5528, 0.6955], ["Ga", 0.2757, 0.1714, 0.7757], ["O", 0.9997, 0.4693, 0.3096], ["O", 0.4536, 0.5688, 0.4711], ["O", 0.0846, 0.9678, 0.558], ["O", 0.3571, 0.299, 0.2945], ["O", 0.1369, 0.5189, 0.4066], ["Ga", 0.1052, 0.5048, 0.4769], ["O", 0.3945, 0.9144, 0.3001], ["Mg", 0.8692, 0.7022, 0.4277], ["O", 0.6279, 0.0683, 0.6579], ["Ga", 0.7115, 0.3968, 0.3809], ["O", 0.93, 0.9285, 0.8293], ["O", 0.0028, 0.4078, 0.7817], ["O", 0.7672, 0.3462, 0.5789], ["Mg", 0.1839, 0.4124, 0.7745], ["Mg", 0.2454, 0.1391, 0.574], ["Mg", 0.1816, 0.8, 0.4977], ["O", 0.3147, 0.6149, 0.2935], ["O", 0.5649, 0.3921, 0.4169], ["Mg", 0.9199, 0.1567, 0.6854], ["O", 0.0461, 0.2293, 0.3402], ["Mg", 0.7401, 0.6431, 0.7783], ["O", 0.8162, 0.303, 0.3744], ["O", 0.7291, 0.392, 0.2384], ["Ga", 0.1448, 0.5301, 0.2668], ["Ga", 0.5035, 0.7705, 0.7924], ["Ga", 0.7351, 0.0209, 0.5023], ["O", 0.1413, 0.9262, 0.2563], ["O", 0.8902, 0.1428, 0.8478], ["O", 0.5519, 0.0357, 0.39], ["O", 0.0584, 0.096, 0.2466], ["O", 0.9103, 0.1718, 0.5982], ["Ga", 0.5476, 0.4355, 0.6965], ["O", 0.6128, 0.29, 0.3268], ["O", 0.4174, 0.2605, 0.7298], ["Ga", 0.5978, 0.5632, 0.4389], ["O", 0.6566, 0.0773, 0.5533], ["O", 0.8033, 0.175, 0.4636], ["O", 0.2495, 0.666, 0.4998], ["Ga", 0.2125, 0.8392, 0.2901], ["O", 0.345, 0.1241, 0.3956], ["Mg", 0.0538, 0.1206, 0.848], ["Mg", 0.3751, 0.4442, 0.5385], ["O", 0.4267, 0.1406, 0.2531], ["O", 0.6818, 0.203, 0.7883], ["Mg", 0.7526, 0.9734, 0.2941], ["O", 0.0741, 0.4714, 0.5919], ["O", 0.3531, 0.9648, 0.6872], ["O", 0.4123, 0.1244, 0.5899], ["O", 0.1438, 0.7651, 0.7641], ["Mg", 0.6511, 0.6816, 0.3202], ["Ga", 0.7087, 0.6329, 0.5532], ["Mg", 0.6316, 0.8339, 0.3994], ["O", 0.5207, 0.3358, 0.8613], ["O", 0.3589, 0.975, 0.4861], ["Mg", 0.1778, 0.7775, 0.6891], ["Mg", 0.0113, 0.3607, 0.3684], ["Ga", 0.1855, 0.2573, 0.4624], ["Mg", 0.0555, 0.9784, 0.6884], ["Ga", 0.4172, 0.1717, 0.4623], ["O", 0.153, 0.0059, 0.7524], ["O", 0.2191, 0.3042, 0.5873], ["O", 0.5937, 0.8214, 0.3206], ["O", 0.6691, 0.4562, 0.7509], ["Mg", 0.368, 0.6226, 0.6992], ["O", 0.0496, 0.8202, 0.657], ["Ga", 0.787, 0.9534, 0.8165], ["O", 0.1529, 0.385, 0.243], ["O", 0.6797, 0.6151, 0.6699], ["O", 0.3764, 0.5958, 0.5771], ["O", 0.8603, 0.9782, 0.5188], ["O", 0.8794, 0.7751, 0.7314], ["Mg", 0.0155, 0.8435, 0.788], ["Mg", 0.7629, 0.2957, 0.504], ["O", 0.0644, 0.0897, 0.4392], ["Mg", 0.5605, 0.2884, 0.7926], ["Ga", 0.4198, 0.7776, 0.3252], ["O", 0.1202, 0.3334, 0.6956], ["O", 0.888, 0.9723, 0.6639], ["H", 0.7851, 0.473, 0.2194], ["H", 0.4437, 0.0775, 0.2348], ["H", 0.6182, 0.5927, 0.232], ["H", 0.0851, 0.6884, 0.2208], ["H", 0.8895, 0.6288, 0.8546], ["H", 0.5602, 0.4174, 0.881], ["H", 0.1405, 0.0231, 0.9123], ["H", 0.4835, 0.0142, 0.9288]]}, "definitions": "The barrier for holes is the channel's valence edge less the insulator's, and that for electrons is the insulator's conduction edge less the channel's. By our own rule, the glass's valence edge passes over one filled level for every 20 anions, which in oxides usually puts it 0.2 to 0.7 eV under the highest, and with nitrogen can put it further. Its conduction edge passes over up to as many empty levels that are spread over fewer than ten atoms.", "run_times": ["r²SCAN and HSE06 on the channel in our DFT code, 2 runs (3 to 12 atoms): 24 to 45 s each on 16 vCPUs (AMD EPYC, Intel Xeon).", "melt, quench and vibrations of the glass with PET-MAD, 6 runs (132 atoms): 2,598 to 3,046 s each on 4 vCPUs (AMD EPYC).", "r²SCAN relaxation of the glass in our DFT code, 6 runs (132 atoms): 172 to 951 s each on 16 vCPUs (AMD EPYC, Intel Xeon).", "levels of the glass in our DFT code, once with HSE06 and twice with dielectric-dependent PBE0, 6 runs (132 atoms): 370 to 1,791 s each on 16 vCPUs (AMD EPYC, Intel Xeon).", "melt and quench of the film with PET-MAD, 16 runs (166 atoms): 1,949 to 3,165 s each on 4 vCPUs (AMD EPYC).", "relaxation of the sheet on the film with PET-MAD and D3, 16 runs (202 atoms): 520 to 749 s each on 4 vCPUs (AMD EPYC).", "r²SCAN+rVV10 relaxation of the stack in our DFT code, 16 runs (202 atoms): 81 to 193 s each on 16 vCPUs (AMD EPYC, Intel Xeon)."]}